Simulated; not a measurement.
{"formula": "In2S3", "space_group": "I4_1/amd", "property": "point defect", "of": {"defect": "S on In's site", "site": ["In", "16h", 0, 0.018, 0.6679]}, "method": {"name": "r²SCAN supercell at one k-point, searched from several starting structures in PBEsol, corrected for its size, and set against HSE06's band edges", "program": "VASP 6.6.1, with our DFT code for the band edges and the permittivity, and pydefect 0.10.1 for the correction", "known_error": "This sort of defect wasn't checked systematically, but donors' levels deeper than 0.1 eV were 0.4 eV from measured ones on average, and anion vacancies' 0.6 eV; formation energies were 0.5 eV off for Schottky and Frenkel pairs, nearly all in halides, and a like calculation of neutral oxygen vacancies was 0.8 eV off."}, "notes": ["Charges from +3 to +1 were calculated, in a supercell of 80 atoms whose images lie 10.9 Å apart. There, at one mean-value k-point, away from Γ, VASP relaxed twelve defect structures with PBEsol, and then, with r²SCAN, the best at each charge that the defect held. A relaxation stops, often at its first step in the second functional, once it is predicted to gain under 4 meV more in the first or 8 meV in the second, and that gain is counted. One that runs out of steps may have up to 50 meV left. The size correction (after Kumagai and Oba) uses a static permittivity of 12.2 to 12.8 by axis. Of three sites it is on the one that is lowest at a charge of +3, by 0.63 and 0.92 eV in PBEsol. Its other charges were started only there, and on another site its levels may differ.", "Only the nearest neighbours are listed, so longer bonds may be left out.", "The remaining notes are on the crystal's structure and ground state.", "The gap in r²SCAN is typically 20 to 30% too narrow, by our tests."], "caution": "Some of these results are doubtful; see the notes after them.", "values": {"host_band_gap_eV": 1.87, "stable_charges": [1, 0], "further_charges_may_be_stable": true, "transition_levels": [{"charges": "+1/0", "above_valence_band_eV": null, "below_conduction_band_eV": null}], "formation_energy_with_fermi_level_at_valence_band_top_eV": {"+1": 0.29, "0": null}, "formation_energy_with_fermi_level_in_mid_gap_eV": 1.23, "growth_for_these_energies": {"favours_the_defect": "most", "chemical_potentials_from_elements_at_0_K_eV": {"S": 0.0, "In": -1.92}, "in_equilibrium_with": ["elemental S"]}, "opposite_growth": {"chemical_potentials_from_elements_at_0_K_eV": {"S": -1.03, "In": -0.38}, "in_equilibrium_with": ["solid InS from the Materials Project"], "adds_to_formation_energy_eV": 2.57}, "unpaired_electrons": {"+1": 0, "0": 1}}, "structure": {"origin_choice": 2, "cell": {"a": 7.678, "c": 32.653}, "sites": [["In", "8c", 0, 0, 0], ["In", "8e", 0, 0.25, 0.2045], ["In", "16h", 0, 0.018, 0.6679], ["S", "16h", 0, 0.0066, 0.7493], ["S", "16h", 0, 0.0118, 0.0778], ["S", "16h", 0, 0.0217, 0.4129]], "relaxed_in": "r²SCAN", "starting_structure": "a measured one from the Crystallography Open Database"}, "ground_state": {"method": "r²SCAN", "program": "our DFT code", "energy_above_hull_meV_per_atom": 0, "magnetic_order": "none"}, "notes_on_the_results": {"notes": ["Aligned by the mean electrostatic potential, HSE06's valence-band top lies 0.39 eV below r²SCAN's, and its conduction-band bottom 0.08 eV above r²SCAN's, whose gap is 1.40 eV with the supercell's settings. Unless it is said below, a deep level stays put while those edges move, so its depth changes by that edge's shift.", "It isn't known whether the defect can turn negative.", "At a charge of +1, it has 3 S at 2.07 to 2.15 Å, where In had 6 S at 2.56 to 2.71 Å (of which 3 S are now 3.06 to 3.16 Å away), and lies 0.7 Å off the site. At a charge of 0 the defect has the localised electron. 30% of its orbital is on one S, with 42% in all on four more S nearby. The first S's 3 bonds to S, of 2.07 to 2.15 Å, change by between −0.03 and +0.67 Å. The S moves 0.28 Å relative to those neighbours. A bond breaks between two S, which part from 2.15 to 2.82 Å.", "The following capture's numbers are only for information, and aren't settled, since the energy of one of its two charges isn't. At a charge of 0 the defect can capture a hole from the valence-band top, which frees 1.02 eV. The atoms then move, by 5.6 amu^½ Å in mass-weighted distance, and give 0.62 eV to phonons, so the emission peaks at 0.40 eV. Of that relaxation, 0.09 eV is the correction for the cell's size, mostly for the ions' polarisation beyond it. The motion and its forces are only those within the cell. By the forces that set off that motion, the phonons' mean energy is 16 meV, and so the Huang–Rhys factor is 38. That makes the band 0.24 eV wide at half its height in the cold, and 0.43 eV at 300 K. The two states' parabolas cross 0.06 eV up, which is the classical barrier to capture without light. Any error in HSE06's gap passes into these energies.", "No run was made at a negative charge, since the search stops where PBEsol shows no level of the defect's own for more electrons, so such a state isn't ruled out.", "At a charge of 0 the electron is loosely trapped. In our tests such ones came out up to 1.1 eV deeper than in HSE06, so that charge's energy and levels aren't settled.", "These numbers aren't settled, and are only for information. With the Fermi level at the valence-band top, the formation energy came out at 1.31 eV at a charge of 0. A localised carrier's energy is from an orbital of the distorted cell without it, and moves with its band edge from r²SCAN to HSE06. Counted from the valence-band top, the runs put the level (+1/0) at 1.02 eV."]}, "run_times": {"this_property": ["Our DFT code, r²SCAN single point (40 atoms, 9 k-points): 25 s on 4 vCPUs (Intel Xeon Platinum 8259CL).", "Our DFT code, HSE06 single point with band energies (40 atoms, 9 k-points, bands at 1 k-point): 75 s on 32 vCPUs (AMD EPYC).", "Our DFT code, r²SCAN single point with band energies (40 atoms, 25 k-points, bands at 4 k-points): 55 s on 4 vCPUs (Intel Xeon Platinum 8259CL).", "Our DFT code, r²SCAN DFPT Γ-point phonons, permittivity and Born charges with their ground state (40 atoms, 25 k-points, further k-points of its own for the field's response): 10 s on one H100 GPU.", "pydefect, finite-size charge corrections, 18 runs: 1 to 7 s each on 4 vCPUs (AMD EPYC), summing to 59 s.", "Its runs, timed or not, include those on the perfect crystal, and any on an element, but not those behind its hull of competing phases."]}}